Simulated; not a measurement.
{"material": "RuAl(110) on B-ended Mo₂B(001) (CuAl₂ structure)", "family": "metal films on borides", "design": {"metal": "RuAl(110)", "substrate": "Mo2B(001):B"}, "interface": "RuAl(110) on B-ended Mo₂B(001) (CuAl₂ structure)", "metal_structure": "caesium chloride", "model": "A clean film on a clean face, at 0 K. It is strained to a common cell with at least six of its atoms to a layer, and never to a smaller one or a multiple of that, even where the two lattices match, so it usually meets the face at many different sites. The work of adhesion is the work to part them, or twice the metal's surface energy if that is less. The contact angle follows from it by the Young–Dupré equation.", "method": "r²SCAN+rVV10 with PAW at 450 eV, in the DFT code. The learned potential PET-MAD searched for the face's reconstruction and the film's placing, and DFT relaxed the lowest that it found, with the ceramic's lower half held and the film's outer layers rigid. There is no dipole correction. Each material's crystal and surface energy, and an insulator's band edges, were calculated once beforehand, and aren't among this design's timed runs.", "check_against_measurements": {"summary": "The work of adhesion was compared with published wetting, mostly read at second hand (Samsonov 1973, Passerone 2006 and 2007, and others). Nearly all is of liquid drops, whose works were divided by 0.78, the median ratio of the liquids' measured tensions to the calculated surface energies. On 18 pairs, changes were 1.21 J/m² off, against 1.36 for predicting none. All 18 were calculated to wet fully, though 13 were measured at over 90°, perhaps on oxidised faces. Each value is then twice the metal's surface energy, whatever the substrate. With one disputed pair, Cu on TiB₂, the method is no better than predicting no change. The height is unchecked. Those pairs are all on TiB₂, ZrB₂ and HfB₂, so the other borides are unchecked, as are films of Sb, Bi and compounds.", "properties": {"work of adhesion": {"bar": "missed, with an error in a change of 1.21 J/m² where at most 0.45 was allowed, and 55% of signs right where 80% were needed", "least_change_taken_as_resolved": "1.3 J/m²"}}}, "known_limit": "The work to part is the strained film's, while the metal's surface energy is the unstrained one. The contact angle, the cap on the work of adhesion and any interface energy therefore mix the two, and may be biased where the strain changes the film's area by over 5%, as it does in this cell. The size of that bias wasn't calculated.", "warnings": ["This face's ending names its highest atoms, or an ionic crystal's highest cation, which needn't make up its whole outer plane.", "To fit the cell, the film is strained by over 7% in one direction, far more than a thick film would hold. The work to part is that strained film's, while the metal's surface energy, which sets the contact angle and caps the work of adhesion, is the unstrained one.", "The film is perfectly ordered, and none of its elements is let gather at a face. Its contact angle is only formal."], "work_of_adhesion_J_per_m2": 4.36, "work_to_part_J_per_m2": 4.36, "work_to_part_before_sides_relax_J_per_m2": 5.12, "work_to_part_by_PET_MAD_J_per_m2": 3.94, "given_back_as_sides_relax_J_per_m2": {"film": 0.37, "ceramic": 0.38}, "contact_angle_degrees": 52, "metal_surface_energy_J_per_m2": 2.7, "ceramic_surface_energy_mean_of_both_faces_J_per_m2": 3.36, "first_layer_above_highest_ceramic_atom_angstrom": 1.58, "first_layer_to_nearest_ceramic_atom": {"Al–Mo": {"least_angstrom": 2.76, "mean_angstrom": 2.87, "film_atoms": 8, "film_atoms_near_the_least": 8, "near_means_within_angstrom": 0.35}, "Al–B": {"least_angstrom": 2.12, "mean_angstrom": 2.38, "film_atoms": 8, "film_atoms_near_the_least": 4, "near_means_within_angstrom": 0.35}, "Ru–Mo": {"least_angstrom": 2.62, "mean_angstrom": 2.65, "film_atoms": 8, "film_atoms_near_the_least": 8, "near_means_within_angstrom": 0.35}, "Ru–B": {"least_angstrom": 2.09, "mean_angstrom": 2.17, "film_atoms": 8, "film_atoms_near_the_least": 8, "near_means_within_angstrom": 0.35}}, "in_the_top_angstrom_of_a_cell_of_the_bare_face": "2 B and 4 Mo", "area_angstrom2": 91.7, "film_principal_strains": [-0.0149, -0.0712], "angle_as_laid_between_film_shortest_in_plane_bond_and_face_shortest_repeat_degrees": 33.7, "k_mesh": [5, 2, 1], "crystals": ["Mo₂B is indexed in I4/mcm, with a = 5.530 Å, c = 4.740 Å, as DFT relaxed it. It started from the Crystallography Open Database's entry 1511240, which PET-MAD relaxed first.", "RuAl is indexed in Pm-3m, with a = 2.977 Å, as DFT relaxed it. It started from the Crystallography Open Database's entry 1527371, which PET-MAD relaxed first."], "structure_relaxed_by_PET_MAD": {"cell_angstrom": [[5.53, 0.0, 0.0], [0.0, 16.59, 0.0], [0.0, 0.0, 27.021]], "elements": ["Mo", "Mo", "Mo", "Mo", "Mo", "Mo", "Mo", "Mo", "Mo", "Mo", "Mo", "Mo", "B", "B", "B", "B", "B", "B", "Mo", "Mo", "Mo", "Mo", "Mo", "Mo", "Mo", "Mo", "Mo", "Mo", "Mo", "Mo", "B", "B", "B", "B", "B", "B", "Mo", "Mo", "Mo", "Mo", "Mo", "Mo", "Mo", "Mo", "Mo", "Mo", "Mo", "Mo", "B", "B", "B", "B", "B", "B", "Mo", "Mo", "Mo", "Mo", "Mo", "Mo", "Mo", "Mo", "Mo", "Mo", "Mo", "Mo", "B", "B", "B", "B", "B", "B", "Al", "Al", "Al", "Al", "Al", "Al", "Al", "Al", "Ru", "Ru", "Ru", "Ru", "Ru", "Ru", "Ru", "Ru", "Al", "Al", "Al", "Al", "Al", "Al", "Al", "Al", "Ru", "Ru", "Ru", "Ru", "Ru", "Ru", "Ru", "Ru", "Al", "Al", "Al", "Al", "Al", "Al", "Al", "Al", "Ru", "Ru", "Ru", "Ru", "Ru", "Ru", "Ru", "Ru", "Al", "Al", "Al", "Al", "Al", "Al", "Al", "Al", "Ru", "Ru", "Ru", "Ru", "Ru", "Ru", "Ru", "Ru"], "positions_angstrom": [[3.636, 0.998, 5.507], [3.636, 6.528, 5.507], [3.636, 12.058, 5.507], [0.992, 1.898, 5.504], [0.992, 7.428, 5.504], [0.992, 12.958, 5.504], [1.894, 4.54, 5.502], [1.894, 10.07, 5.502], [1.894, 15.6, 5.502], [4.539, 3.633, 5.5], [4.539, 9.163, 5.5], [4.539, 14.693, 5.5], [2.765, 2.768, 6.698], [2.765, 8.298, 6.698], [2.765, 13.829, 6.698], [5.53, 16.589, 6.406], [5.53, 5.529, 6.406], [5.53, 11.059, 6.406], [0.936, 3.733, 7.783], [0.936, 9.263, 7.783], [0.936, 14.793, 7.783], [3.732, 4.594, 7.783], [3.732, 10.124, 7.783], [3.732, 15.654, 7.783], [4.595, 1.799, 7.784], [4.595, 7.329, 7.784], [4.595, 12.859, 7.784], [1.799, 0.935, 7.784], [1.799, 6.465, 7.784], [1.799, 11.995, 7.784], [2.765, 2.765, 8.983], [2.765, 8.295, 8.983], [2.765, 13.825, 8.983], [0.0, 0.0, 8.982], [0.0, 5.53, 8.982], [0.0, 11.06, 8.982], [3.733, 0.932, 10.156], [3.696, 6.463, 10.216], [3.668, 12.021, 10.203], [0.971, 1.838, 10.157], [0.907, 7.34, 10.204], [0.94, 12.899, 10.218], [1.833, 4.598, 10.218], [1.796, 10.126, 10.157], [1.858, 15.623, 10.21], [4.618, 3.727, 10.209], [4.557, 9.224, 10.157], [4.594, 14.752, 10.214], [0.055, 0.011, 11.4], [-0.009, 5.525, 11.548], [-0.044, 11.039, 11.392], [2.819, 2.75, 11.412], [2.722, 8.315, 11.401], [2.759, 13.827, 11.555], [1.062, 3.707, 12.6], [0.774, 9.13, 12.413], [0.926, 14.792, 12.634], [3.692, 4.56, 12.636], [3.544, 10.223, 12.42], [3.833, 15.646, 12.602], [4.761, 1.931, 12.406], [4.472, 7.353, 12.613], [4.598, 12.847, 12.584], [1.998, 0.828, 12.404], [1.832, 6.502, 12.581], [1.708, 11.999, 12.612], [2.864, 2.558, 13.332], [2.668, 8.477, 13.313], [2.78, 13.822, 13.463], [0.103, 0.203, 13.332], [0.012, 5.532, 13.463], [-0.092, 10.872, 13.317], [5.447, 20.048, 15.078], [5.526, 15.851, 15.22], [5.642, 11.803, 15.208], [5.716, 24.186, 15.058], [8.292, 20.093, 15.222], [8.211, 15.894, 15.08], [8.481, 11.757, 15.057], [8.408, 24.138, 15.204], [6.956, 22.07, 15.037], [6.767, 18.056, 14.823], [6.983, 13.785, 15.088], [7.156, 9.754, 14.817], [4.219, 22.159, 15.092], [4.0, 17.886, 14.826], [4.191, 13.872, 15.04], [4.389, 9.599, 14.827], [5.588, 22.118, 17.253], [5.532, 17.96, 17.18], [5.579, 13.822, 17.28], [5.632, 9.686, 17.177], [8.345, 22.118, 17.28], [8.297, 17.981, 17.181], [8.352, 13.822, 17.252], [8.397, 9.663, 17.174], [6.92, 20.028, 17.26], [6.943, 15.911, 17.242], [7.01, 11.733, 17.258], [6.985, 24.206, 17.229], [4.179, 20.03, 17.243], [4.155, 15.913, 17.259], [4.219, 11.735, 17.231], [4.245, 24.208, 17.258], [5.582, 20.041, 19.415], [5.582, 15.894, 19.415], [5.582, 11.746, 19.415], [5.582, 24.189, 19.415], [8.347, 20.041, 19.415], [8.347, 15.894, 19.415], [8.347, 11.746, 19.415], [8.347, 24.189, 19.415], [6.965, 22.115, 19.416], [6.965, 17.968, 19.416], [6.965, 13.82, 19.416], [6.965, 9.672, 19.416], [4.2, 22.115, 19.416], [4.2, 17.968, 19.416], [4.2, 13.82, 19.416], [4.2, 9.672, 19.416], [5.582, 22.115, 21.52], [5.582, 17.968, 21.52], [5.582, 13.82, 21.52], [5.582, 9.672, 21.52], [8.347, 22.115, 21.52], [8.347, 17.968, 21.52], [8.347, 13.82, 21.52], [8.347, 9.672, 21.52], [6.965, 20.041, 21.521], [6.965, 15.894, 21.521], [6.965, 11.746, 21.521], [6.965, 24.189, 21.521], [4.2, 20.041, 21.521], [4.2, 15.894, 21.521], [4.2, 11.746, 21.521], [4.2, 24.189, 21.521]]}, "structure_relaxed_by_DFT": {"cell_angstrom": [[5.53, 0.0, 0.0], [0.0, 16.59, 0.0], [0.0, 0.0, 27.021]], "elements": ["Mo", "Mo", "Mo", "Mo", "Mo", "Mo", "Mo", "Mo", "Mo", "Mo", "Mo", "Mo", "B", "B", "B", "B", "B", "B", "Mo", "Mo", "Mo", "Mo", "Mo", "Mo", "Mo", "Mo", "Mo", "Mo", "Mo", "Mo", "B", "B", "B", "B", "B", "B", "Mo", "Mo", "Mo", "Mo", "Mo", "Mo", "Mo", "Mo", "Mo", "Mo", "Mo", "Mo", "B", "B", "B", "B", "B", "B", "Mo", "Mo", "Mo", "Mo", "Mo", "Mo", "Mo", "Mo", "Mo", "Mo", "Mo", "Mo", "B", "B", "B", "B", "B", "B", "Al", "Al", "Al", "Al", "Al", "Al", "Al", "Al", "Ru", "Ru", "Ru", "Ru", "Ru", "Ru", "Ru", "Ru", "Al", "Al", "Al", "Al", "Al", "Al", "Al", "Al", "Ru", "Ru", "Ru", "Ru", "Ru", "Ru", "Ru", "Ru", "Al", "Al", "Al", "Al", "Al", "Al", "Al", "Al", "Ru", "Ru", "Ru", "Ru", "Ru", "Ru", "Ru", "Ru", "Al", "Al", "Al", "Al", "Al", "Al", "Al", "Al", "Ru", "Ru", "Ru", "Ru", "Ru", "Ru", "Ru", "Ru"], "positions_angstrom": [[3.636, 0.998, 5.507], [3.636, 6.528, 5.507], [3.636, 12.058, 5.507], [0.992, 1.898, 5.504], [0.992, 7.428, 5.504], [0.992, 12.958, 5.504], [1.894, 4.54, 5.502], [1.894, 10.07, 5.502], [1.894, 15.6, 5.502], [4.539, 3.633, 5.5], [4.539, 9.163, 5.5], [4.539, 14.693, 5.5], [2.765, 2.768, 6.698], [2.765, 8.298, 6.698], [2.765, 13.829, 6.698], [5.53, 16.589, 6.406], [5.53, 5.529, 6.406], [5.53, 11.059, 6.406], [0.936, 3.733, 7.783], [0.936, 9.263, 7.783], [0.936, 14.793, 7.783], [3.732, 4.594, 7.783], [3.732, 10.124, 7.783], [3.732, 15.654, 7.783], [4.595, 1.799, 7.784], [4.595, 7.329, 7.784], [4.595, 12.859, 7.784], [1.799, 0.935, 7.784], [1.799, 6.465, 7.784], [1.799, 11.995, 7.784], [2.765, 2.765, 8.983], [2.765, 8.295, 8.983], [2.765, 13.825, 8.983], [0.0, 0.0, 8.982], [0.0, 5.53, 8.982], [0.0, 11.06, 8.982], [3.73, 0.936, 10.134], [3.7, 6.47, 10.203], [3.684, 12.022, 10.181], [0.966, 1.834, 10.136], [0.92, 7.333, 10.182], [0.935, 12.888, 10.201], [1.828, 4.589, 10.204], [1.795, 10.123, 10.136], [1.84, 15.623, 10.183], [4.604, 3.731, 10.184], [4.558, 9.226, 10.138], [4.59, 14.763, 10.201], [0.033, 0.019, 11.364], [-0.013, 5.527, 11.543], [-0.026, 11.032, 11.358], [2.798, 2.744, 11.379], [2.738, 8.326, 11.374], [2.752, 13.83, 11.549], [1.054, 3.716, 12.579], [0.782, 9.104, 12.392], [0.917, 14.807, 12.634], [3.683, 4.547, 12.631], [3.547, 10.254, 12.393], [3.817, 15.641, 12.578], [4.747, 1.958, 12.376], [4.476, 7.342, 12.596], [4.597, 12.839, 12.577], [1.982, 0.806, 12.378], [1.833, 6.519, 12.579], [1.712, 12.013, 12.596], [2.838, 2.537, 13.338], [2.694, 8.503, 13.322], [2.778, 13.826, 13.449], [0.07, 0.228, 13.338], [0.013, 5.53, 13.448], [-0.069, 10.854, 13.321], [5.463, 20.054, 15.093], [5.542, 15.852, 15.229], [5.634, 11.808, 15.212], [5.707, 24.182, 15.066], [8.307, 20.094, 15.228], [8.229, 15.89, 15.092], [8.472, 11.765, 15.066], [8.397, 24.138, 15.212], [6.971, 22.068, 14.999], [6.784, 18.053, 14.809], [6.978, 13.784, 15.058], [7.147, 9.754, 14.804], [4.212, 22.162, 15.057], [4.02, 17.891, 14.81], [4.208, 13.878, 14.998], [4.381, 9.604, 14.806], [5.59, 22.119, 17.231], [5.536, 17.959, 17.172], [5.581, 13.824, 17.271], [5.631, 9.691, 17.166], [8.346, 22.12, 17.271], [8.301, 17.984, 17.171], [8.356, 13.824, 17.23], [8.395, 9.662, 17.165], [6.921, 20.032, 17.245], [6.951, 15.909, 17.247], [7.014, 11.738, 17.242], [6.982, 24.204, 17.232], [4.185, 20.035, 17.247], [4.156, 15.912, 17.245], [4.217, 11.739, 17.232], [4.249, 24.206, 17.242], [5.583, 20.045, 19.393], [5.583, 15.898, 19.393], [5.583, 11.75, 19.393], [5.583, 24.193, 19.393], [8.348, 20.045, 19.393], [8.348, 15.898, 19.393], [8.348, 11.75, 19.393], [8.348, 24.193, 19.393], [6.966, 22.119, 19.393], [6.966, 17.971, 19.393], [6.966, 13.824, 19.393], [6.966, 9.676, 19.393], [4.201, 22.119, 19.393], [4.201, 17.971, 19.393], [4.201, 13.824, 19.393], [4.201, 9.676, 19.393], [5.583, 22.119, 21.498], [5.583, 17.971, 21.498], [5.583, 13.824, 21.498], [5.583, 9.676, 21.498], [8.348, 22.119, 21.498], [8.348, 17.971, 21.498], [8.348, 13.824, 21.498], [8.348, 9.676, 21.498], [6.966, 20.045, 21.498], [6.966, 15.898, 21.498], [6.966, 11.75, 21.498], [6.966, 24.193, 21.498], [4.201, 20.045, 21.498], [4.201, 15.898, 21.498], [4.201, 11.75, 21.498], [4.201, 24.193, 21.498]]}, "notes_on_the_results": {"warnings": ["The ceramic's top, from which the height is taken, is at its highest B, and 0.22 Å above the bare face's. Of the atoms in its outer 1 Å, 5 of 6 B have risen by 0.10 to 0.23 Å, 2 of 12 Mo have risen by 0.11 to 0.12 Å and 4 of 12 Mo have sunk by 0.12 to 0.14 Å. The rest have kept their heights within 0.1 Å."]}, "run_times": ["search of a film's placings with PET-MAD (136 atoms): 114 s on 16 vCPUs (AMD EPYC).", "r²SCAN+rVV10 relaxation of a slab, 5 runs (64 to 136 atoms): 97 to 319 s each on 16 vCPUs (AMD EPYC)."]}